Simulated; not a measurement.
{"formula": "La3Pt2Si2N3", "space_group": "I4/mmm", "property": "surface energy and work function", "of": {"face": "(1 0 1)", "terminations": ["La, with N at 0.44 Å and La at 0.88 Å beneath it as cut", "Pt, with Si at 0.25 Å beneath it as cut"]}, "method": {"name": "r²SCAN on a slab", "program": "dft", "known_error": "In our r²SCAN tests, work functions were 0.2 eV too low on average and up to 0.7 (37 faces of 16 crystals), and five elements' mean surface energies within 21% of measurement; compounds' are untested."}, "notes": ["The surface stress is rough: in our test on one face of a metal, it went from 0.8 to 1.9 N/m with the mesh and the thickness.", "The slab's two sides differ, so its energy and stress are their means, and any pair of numbers is in the order of the terminations.", "The slab is bare and stoichiometric. A learned potential (PET-OMat) chose its cut and starting positions, from which r²SCAN relaxed it, with its middle held. A reconstruction may have been missed, and no other thickness was tried.", "The values leave out spin–orbit coupling."], "structure": {"cell": {"a": 3.922, "c": 22.356}, "sites": [["La", "2a", 0, 0, 0], ["La", "4e", 0, 0, 0.3861], ["Pt", "4d", 0, 0.5, 0.25], ["Si", "4e", 0, 0, 0.1867], ["N", "2b", 0, 0, 0.5], ["N", "4e", 0, 0, 0.1096]], "relaxed_in": "r²SCAN", "starting_structure": "a calculated one, made by putting other elements into a structure from the Materials Project or the Crystallography Open Database and relaxing it with the learned potential PET-OMat", "slab": {"atoms": 30, "thickness_A": 11.6, "surface_cell": {"a": 3.92, "b": 11.52, "gamma": 99.8}}}, "values": {"mean_surface_energy_J_per_m2": 1.27, "work_function_eV": [2.57, 3.46], "mean_tensile_surface_stress_averaged_over_directions_N_per_m": 0.7, "outer_atoms_move_out_from_slab_middle_A": [{"La": -0.16}, {"Pt": -0.18}]}, "ground_state": {"method": "r²SCAN", "program": "dft", "energy_above_hull_meV_per_atom": 42, "magnetic_order": "none"}, "notes_on_the_results": {"notes": ["The cut breaks 15.7 La–La (3.76 to 3.92 Å), 13.5 La–N (2.77 Å), 9.0 La–Si (3.22 Å), 4.5 Pt–Pt (2.77 Å) and 4.5 Pt–Si (2.42 Å) bonds per nm², for the two new faces together.", "Another cut of this face gives 1.31 J/m², as the mean of its two sides."]}, "run_times": {"this_property": ["The learned potential PET-OMat, first guess at the structure, which DFT may not use (10 atoms): 9 s on 4 vCPUs (AMD EPYC).", "The learned potential PET-OMat, screening and relaxations of candidate slabs, 3 runs (at most 112 atoms): from 49 s (1 face) to 4.0 min (14 faces) on 16 vCPUs, summing to 6.0 min.", "r²SCAN relaxation in a fixed cell, 4 runs (cell with vacuum): from 24 s (10 atoms, 100 k-points, 5 steps) to 6.5 min (60 atoms, 20 k-points, 8 steps) on 16 vCPUs (Intel Xeon), summing to 11 min.", "r²SCAN single point, 8 runs: from 27 s (10 atoms, 196 k-points, cell with vacuum) to 4.9 min (60 atoms, 35 k-points, cell with vacuum) on 16 vCPUs (Intel Xeon), summing to 12 min.", "Together these used 7.5 vCPU-hours.", "These runs were for 4 cuts of its faces together."]}}